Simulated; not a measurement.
{"formula": "Cd5TeS4", "space_group": "R3m", "property": "surface energy and band edges", "of": {"face": "(1 1 -2 3)", "terminations": ["half a plane of Cd, with S at 0.30 Å, Cd at 0.40 Å, S at 0.71 Å, Cd at 0.80 Å, S at 1.11 Å, Cd at 1.20 Å and S at 1.51 Å beneath it as cut", "half a plane of Cd, with Te at 0.15 Å beneath it as cut"]}, "method": {"name": "r²SCAN+rVV10 on a slab", "program": "dft"}, "notes": ["The cut leaves half of one plane on each side, and a face that ends in a whole plane can have very different values.", "The cut breaks 6.7 Cd–S (2.52 to 2.56 Å) and 2.0 Cd–Te (2.74 Å) bonds per nm², for the two new faces together.", "The slab's two sides differ, so its energy and stress are their means, and any pair of numbers is in the order of the terminations.", "The slab is bare and stoichiometric. A learned potential (PET-OMat) chose its cut.", "The values leave out spin–orbit coupling.", "The remaining notes are on the crystal's structure and ground state.", "With spin–orbit coupling a gap in r²SCAN+rVV10 is usually too narrow, so it needn't be nearer the real one than the gap without."], "caution": "Some of these results are doubtful; see the notes after them.", "structure": {"cell": {"a": 4.226, "c": 51.896}, "sites": [["Cd", "3a", 0, 0, 0], ["Cd", "3a", 0, 0, 0.1909], ["Cd", "3a", 0, 0, 0.3966], ["Cd", "3a", 0, 0, 0.5883], ["Cd", "3a", 0, 0, 0.7938], ["Te", "3a", 0, 0, 0.6425], ["S", "3a", 0, 0, 0.0485], ["S", "3a", 0, 0, 0.2399], ["S", "3a", 0, 0, 0.4456], ["S", "3a", 0, 0, 0.8427]], "relaxed_in": "r²SCAN+rVV10", "starting_structure": "a calculated one from the Alexandria database", "slab": {"atoms": 160, "thickness_A": 16.8, "surface_cell": {"a": 14.64, "b": 17.47, "gamma": 94.0}}}, "values": {"mean_surface_energy_J_per_m2": null, "ionisation_energy_eV": null, "electron_affinity_eV": null}, "ground_state": {"method": "r²SCAN+rVV10", "program": "dft", "energy_above_hull_meV_per_atom": 33, "magnetic_order": "none"}, "notes_on_the_results": {"notes": ["As cut, the slab seems to have an electric field inside, from a polar cut or from charge that passes between its sides, and it wasn't relaxed. Another termination of this face needn't have one. Such a field tilts a slab's levels, and makes its energy depend on its thickness. So its figures are unreliable, and none is given as a value.", "The remaining notes are on the crystal's structure and ground state.", "Another structure of this formula, one from the Materials Project in space group I-4m2, lies 10 meV per atom below the crystal.", "In r²SCAN+rVV10, a gap as narrow as this crystal's is often half the real one, or less."], "on_the_method": {"known_error": "None applies, since it gives no value."}}, "run_times": {"this_property": ["The learned potential PET-OMat, first guess at the structure, which DFT may not use (10 atoms): 8 s on 4 vCPUs (Intel Xeon).", "The learned potential PET-OMat, screening and relaxations of candidate slabs, 3 runs (at most 128 atoms): from 46 s (1 face) to 5.6 min (15 faces) on 16 vCPUs (AMD EPYC), summing to 7.9 min.", "r²SCAN+rVV10 relaxation in a fixed cell, 7 runs (cell with vacuum): from 61 s (50 atoms, 6 k-points, 4 steps) to 4.2 min (80 atoms, 15 k-points, 4 steps) on 16 vCPUs (AMD EPYC), summing to 17 min.", "r²SCAN+rVV10 single point, 17 runs: from 12 s (10 atoms, 112 k-points) to 5.5 min (80 atoms, 32 k-points, cell with vacuum) on 16 vCPUs, summing to 29 min.", "r²SCAN+rVV10 single point, 2 runs (10 atoms): 30 s (128 k-points) and 44 s (136 k-points) on 4 vCPUs (AMD EPYC).", "r²SCAN+rVV10 single point (160 atoms, 16 k-points, cell with vacuum): 10 min on 32 vCPUs (AMD EPYC).", "r²SCAN+rVV10 single point with band energies, 3 runs (80 atoms, cell with vacuum): from 3.6 min (7 k-points, bands at 15 k-points) to 8.4 min (32 k-points, bands at 17 k-points) on 16 vCPUs (AMD EPYC), summing to 16 min.", "r²SCAN+rVV10 single point with band energies, 2 runs (10 atoms, bands at 1 k-point): 13 s (64 k-points) and 16 s (100 k-points) on 4 vCPUs (AMD EPYC).", "HSE06 single point, 4 runs: from 24 s (10 atoms, 64 k-points) to 10 min (50 atoms, 6 k-points, cell with vacuum) on 16 vCPUs (AMD EPYC), summing to 18 min.", "HSE06 single point with band energies (10 atoms, 64 k-points, bands at 3 k-points): 55 s on 16 vCPUs (AMD EPYC).", "Together these used 29 vCPU-hours.", "These runs were for 4 cuts of its faces together."]}}